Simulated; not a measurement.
{"formula": "CaRhO3", "space_group": "Pnma", "property": "magnetic moments under pressure", "method": {"name": "r²SCAN, from cells of slightly less and more volume with the shape and atoms relaxed, at 0 K", "program": "dft", "known_error": "In our tests of r²SCAN on three strongly magnetic metals, the net moment's fall with pressure was within 12% of the measured one in two of them, but three times too small in YFe₂, and in 29 crystals whose d ln m/d ln V was 1 or more, another meta-GGA found no magnetic order in half, and typically differed by a factor of two in the rest."}, "notes": ["The remaining notes are on the crystal's structure and ground state.", "A real form can lie above another if it is made at high pressure or temperature. DFT can also misrank two forms, as r²SCAN puts rutile above anatase, and hcp Co above bcc.", "Without a U, r²SCAN can turn an insulating oxide or halide with moments into a metal.", "r²SCAN can give a metal moments that are too large, or that the real one lacks, and can choose the wrong order."], "caution": "The crystal's structure or ground state is in some doubt; see the notes after the results.", "structure": {"cell": {"a": 5.58, "b": 7.618, "c": 5.296}, "sites": [["Ca", "4c", 0.0648, 0.25, 0.4816], ["Rh", "4a", 0, 0, 0], ["O", "4c", 0.465, 0.25, 0.6035], ["O", "8d", 0.1973, 0.5518, 0.6918]], "relaxed_in": "r²SCAN", "starting_structure": "a calculated one from the Materials Project"}, "values": {"log_moment_slope_with_log_volume": 0.06, "hydrostatic_bulk_modulus_GPa": 183}, "ground_state": {"method": "r²SCAN", "program": "dft", "energy_above_hull_meV_per_atom": 25, "magnetic_order": "ferromagnetic"}, "notes_on_the_results": {"notes": ["With 2% less and more volume (steps of 0.02 in ln V), and the shape and atoms relaxed, in the same magnetic order, the pressure changes by +3.82 and −3.51 GPa, which is a bulk modulus of 183 GPa. Each 1% of volume changes a by 0.22%, b by 0.34% and c by 0.44%.", "The integral of the spin density's size, which is 0.21 μB per atom, changes by −0.12% when squeezed and by +0.13% when stretched, so d ln m/d ln V is 0.06. The net moment doesn't change.", "The remaining notes are on the crystal's structure and ground state.", "The crystal lies 25 meV per atom above another structure of this formula, one from the Materials Project in space group Cmcm.", "The ground state leaves out spin–orbit coupling, which is strong on Rh, and can change or remove the moments, and with them the order and any gap."]}, "run_times": {"this_property": ["r²SCAN relaxation in a fixed cell, 8 runs (20 atoms, 420 k-points, spin-polarised): from 27 s (1 step) to 54 s (4 steps) on 16 vCPUs (AMD EPYC), summing to 5.4 min."]}}